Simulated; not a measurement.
{"formula": "Ag2SbTeS4", "space_group": "C2/c", "property": "band gap", "method": {"name": "HSE06, without phonons or spin–orbit coupling, but for the values that name the coupling", "program": "dft", "known_error": "In our tests HSE06 closed several narrow gaps, of up to 0.3 eV, and an optical one of 0.75 eV. A zero can also be false where the real crystal has a lower symmetry."}, "notes": ["The calculation keeps the crystal's symmetry, so it could miss a gap that needs orbitals or charges to order, or atoms to pair."], "structure": {"cell": {"a": 11.023, "b": 10.783, "c": 7.893, "beta": 131.93}, "sites": [["Ag", "4a", 0, 0, 0], ["Ag", "4c", 0.25, 0.25, 0], ["Sb", "4b", 0, 0.5, 0], ["Te", "4d", 0.25, 0.25, 0.5], ["S", "8f", 0.0444, 0.2456, 0.5684], ["S", "8f", 0.2384, 0.4969, 0.4721]], "relaxed_in": "r²SCAN", "starting_structure": "a calculated one from the Alexandria database"}, "values": {"band_gap_eV": 0.0, "band_gap_with_spin_orbit_eV": 0.0}, "ground_state": {"method": "r²SCAN", "program": "dft", "energy_above_hull_meV_per_atom": 116, "band_gap_eV": 0.0, "band_gap_with_spin_orbit_eV": 0.0, "magnetic_order": "none"}, "notes_on_the_results": {"notes": ["When HSE06 is made self-consistent with spin–orbit coupling, there is still no gap."]}, "run_times": {"this_property": ["HSE06 single point with band energies (16 atoms, 48 k-points, bands at 6 k-points): 47 s on 16 vCPUs (AMD EPYC).", "HSE06 single point (16 atoms, 48 k-points): 31 s on 16 vCPUs (AMD EPYC).", "r²SCAN+SOC single point with band energies (16 atoms, 75 k-points, with a search for the band edges over many further k-points): 52 s on 16 vCPUs (AMD EPYC).", "HSE06+SOC single point with band energies (16 atoms, 48 k-points, bands at 3 k-points): 4.6 min on 32 vCPUs (AMD EPYC).", "Together these used 3.0 vCPU-hours."]}}